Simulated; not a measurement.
{"formula": "PuBr4", "space_group": "C2/m", "property": "orbital make-up of the electronic states", "method": {"name": "r²SCAN+rVV10, with Löwdin's projections of the states", "program": "our DFT code", "known_error": "In our tests on 61 crystals, our DFT code and VASP agreed within 0.05 eV on a centre and 1 point on a share nine times in ten, but another choice of orbitals often changes a share by 10 to 60% of itself, and typically moves a centre by 0.1 eV, or by 0.3 for an early metal's d and 0.7 for a metal's p."}, "notes": ["Our DFT code projects the states on free atoms' orbitals, made orthogonal by Löwdin's method, and our own script averages over energy, so counts and shares are approximate.", "A shell's centre is the mean energy of the middle 80% of its filled states, over all its element's atoms, and its marks are the means around their 10% and 90% points. Its count includes its share of the bonds, so a formally empty shell has one too.", "Energies are from the valence-band top, and states are counted down to −12 eV, or −17 for Pu 6d and Br 4p. A shell may have gaps between its marks, so its centre is a mean and needn't be a level. Weight in a distant band can pull a mark far out, and the centre too.", "In reality the 5f states of Pu are much changed by spin–orbit coupling and by correlation, which are left out, so their figures are only a rough guide.", "The shares of the highest filled and the lowest empty state are means over any states that are degenerate with them. Those within 0.3 eV can differ, since a flatter band nearby can outweigh that state.", "The rest of the states lies in shells that aren't named, such as most elements' outer s, or in no orbital, as between the atoms. Most metals' empty p shells aren't projected on, so their neighbours' counts and shares take in part of that weight.", "The d shell of Pu is wide enough to take in part of the neighbours' states, so its weight in the filled states can be too high.", "These states are calculated without spin–orbit coupling, which would split Br 4p.", "The remaining notes are on the crystal's structure and ground state.", "A partly filled 5f shell has several states in r²SCAN, and a calculation can end in one that is up to 0.1 eV per atom above the lowest, with another gap and another ranking of the magnetic orders.", "r²SCAN puts the filled 5f levels of plutonium too high and the empty ones too low, so the real gap may be much wider than r²SCAN's, as it was by 1.5 to 2 eV in our tests of three dioxides.", "With spin–orbit coupling a gap in r²SCAN+rVV10 is usually too narrow, so it needn't be nearer the real one than the gap without.", "r²SCAN+rVV10 can choose the wrong magnetic order, or give one to a crystal that really has none."], "caution": "The crystal's structure or ground state is in some doubt; see the notes after the results.", "values": {"filled_shells": {"Pu 6d": {"electrons_per_atom": 2.2, "centre_eV": null, "lower_mark_eV": null, "upper_mark_eV": -1.2}, "Pu 5f": {"electrons_per_atom": 5.0, "centre_eV": -1.45, "lower_mark_eV": -2.3, "upper_mark_eV": -0.6}, "Br 4p": {"electrons_per_atom": 5.2, "centre_eV": -1.8, "lower_mark_eV": -3.2, "upper_mark_eV": -0.6}}, "shares_within_0.3_eV_of_the_valence_band_top_percent": {"Br 4p": 73, "Pu 5f": 25, "Pu 6d": 1, "the rest": 1}, "shares_within_0.3_eV_of_the_conduction_band_bottom_percent": {"Pu 5f": 81, "Br 4p": 17, "Pu 6d": 1, "the rest": 1}, "shares_of_the_highest_filled_state_percent": {"Br 4p": 63, "Pu 5f": 33, "Pu 6d": 3, "the rest": 1}, "shares_of_the_lowest_empty_state_percent": {"Pu 5f": 86, "Br 4p": 13, "Pu 6d": 1, "the rest": 1}, "other_spins_edge_below_the_valence_band_top_eV": 0.26, "other_spins_edge_above_the_conduction_band_bottom_eV": 1.27, "top_and_bottom_have_opposite_spins": false}, "structure": {"cell": {"a": 11.152, "b": 8.826, "c": 6.796, "beta": 99.53}, "sites": [["Pu", "4i", 0.2027, 0, 0.4556], ["Br", "4i", 0.0602, 0, 0.7585], ["Br", "4i", 0.341, 0, 0.1748], ["Br", "8j", 0.135, 0.3009, 0.3068]], "relaxed_in": "r²SCAN+rVV10", "starting_structure": "a calculated one, made by putting other elements into a structure from the Materials Project or the Crystallography Open Database and relaxing it with the learned potential PET-OMat"}, "ground_state": {"method": "r²SCAN+rVV10", "program": "our DFT code", "energy_above_hull_meV_per_atom": 28, "magnetic_order": "ferromagnetic", "kind_of_order_is_decided_in_this_method": false}, "notes_on_the_results": {"notes": ["Part of Pu 6d lies far down, among the s bands, which pull its lower mark down to −14.1 eV, and can pull its centre too, which comes out at −4.64 eV, so neither is given as a value.", "The remaining notes are on the crystal's structure and ground state.", "The crystal lies 28 meV per atom above another structure of this formula, one built by analogy with a form of ThBr₄, in space group C2/c.", "The ground state's moments on plutonium are the spins alone, without the orbital moments that spin–orbit coupling brings. The real moments on plutonium, and their order, may be quite different, or they may vanish.", "The magnetic order is undecided, since the lowest states are too close to rank with confidence.", "The gap depends on the order: in r²SCAN+rVV10 and on the same k-points, another state, with opposed spins and no net moment, has a gap that is 0.22 eV wider."]}, "run_times": {"this_property": ["Our DFT code, r²SCAN+rVV10 single point with density of states (10 atoms, 5×5×5 k-mesh, 576-point k-mesh for the density of states, spin-polarised): 2.0 min on 16 vCPUs (Intel Xeon)."]}}